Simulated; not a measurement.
{"material": "amorphous B₅₅Ca₄₅ oxide", "nominal_atomic_percent": {"B": 24.18, "Ca": 19.78, "O": 56.04}, "how_its_cells_were_made": "The learned potential PET-MAD-S 1.6 cooled 6 melts of about 99 atoms (starting temperature 2300 to 3000 K) at 64 to 83 K/ps, with its pressure corrected to DFT's, to 45% of their starting temperature, and then to 300 K in a few ps. VASP, in r²SCAN+rVV10 without spin, then relaxed each glass's atoms and volume at 0 K. Springs kept the hot anions from pairing. So fast a quench leaves more disorder than a real glass has, and the composition may really crystallise or unmix.", "cell": "Number 3 of 6. One cell's values scatter about the glass's.", "atoms_in_the_cell": {"B": 24, "Ca": 20, "O": 56}, "structure": {"method": "A learned potential's quench, last relaxed in r²SCAN+rVV10 by our DFT code.", "cubic_cell_side_angstrom": 10.753, "positions_angstrom": {"B": [[0.56, 0.42, 9.53], [9.86, 7.17, 3.11], [2.97, 9.13, 2.6], [8.64, 3.37, 7.8], [4.41, 6.26, 9.11], [6.97, 4.11, 4.01], [6.94, 3.74, 8.66], [5.87, 7.7, 7.74], [6.71, 0.24, 7.12], [4.51, 3.92, 8.62], [1.41, 0.48, 5.57], [4.83, 8.59, 2.85], [10.41, 4.49, 10.32], [8.61, 1.2, 2.61], [1.21, 2.96, 5.1], [8.93, 7.13, 0.8], [1.66, 6.93, 6.98], [4.98, 10.34, 8.81], [6.12, 10.35, 0.18], [5.09, 5.12, 2.98], [8.05, 5.43, 10.1], [8.36, 7.58, 7.18], [3.3, 0.92, 2.14], [1.72, 7.15, 1.64]], "Ca": [[5.62, 6.99, 0.76], [7.67, 1.9, 5.31], [3.03, 8.64, 9.91], [0.27, 6.98, 9.26], [9.75, 4.22, 2.71], [9.65, 5.14, 5.87], [6.2, 6.87, 4.86], [2.76, 4.36, 0.58], [8.29, 9.37, 9.27], [3.32, 9.16, 6.19], [8.83, 1.8, 0.08], [10.14, 0.87, 7.28], [1.42, 3.7, 7.9], [4.25, 1.94, 5.13], [3.07, 1.22, 9.77], [2.06, 5.67, 4.26], [0.37, 9.66, 1.4], [5.81, 2.39, 1.98], [7.85, 9.52, 2.32], [10.47, 8.33, 5.44]], "O": [[8.3, 7.11, 5.91], [8.05, 2.7, 8.87], [1.89, 8.17, 2.66], [7.23, 7.62, 8.03], [2.71, 0.41, 5.37], [4.88, 10.44, 10.22], [9.35, 5.27, 9.66], [1.44, 10.37, 10.19], [7.82, 6.46, 0.23], [6.55, 5.19, 3.23], [4.32, 1.12, 3.01], [2.53, 10.45, 2.19], [4.56, 5.26, 8.18], [6.97, 4.72, 9.74], [8.07, 0.19, 6.96], [1.41, 7.66, 0.42], [0.89, 4.77, 9.87], [5.07, 7.49, 8.9], [6.07, 3.11, 4.23], [0.66, 10.2, 6.08], [1.77, 5.85, 1.99], [9.47, 0.45, 1.81], [9.72, 8.51, 3.21], [5.65, 3.17, 8.53], [4.1, 8.59, 1.64], [5.33, 7.97, 6.57], [2.12, 7.62, 8.08], [6.69, 9.12, 0.29], [4.77, 4.57, 1.79], [4.35, 5.74, 3.91], [9.81, 3.18, 7.21], [6.09, 8.15, 2.97], [9.51, 8.06, 7.74], [3.91, 9.02, 3.78], [8.23, 4.1, 4.51], [2.38, 3.34, 5.69], [5.88, 0.88, 6.3], [6.27, 10.34, 8.32], [0.79, 5.85, 7.13], [1.9, 7.41, 5.72], [9.95, 0.17, 9.53], [3.82, 10.27, 8.18], [10.06, 3.64, 0.53], [0.48, 3.83, 4.37], [6.7, 0.73, 0.62], [3.83, 6.18, 10.31], [3.37, 3.4, 9.11], [9.41, 8.24, 0.27], [10.39, 6.37, 4.05], [1.02, 1.51, 8.8], [7.97, 0.56, 3.63], [7.64, 4.26, 7.41], [9.37, 6.5, 1.95], [0.66, 1.67, 5.35], [8.25, 2.48, 2.24], [3.03, 1.86, 1.16]]}}, "density": {"method": "The volume that VASP's r²SCAN+rVV10 gave after the learned potential's quench.", "known_error": "It was 4% from the measured density (root mean square) in 45 oxide glasses and dense films.", "g_per_cm3": 2.61}, "thermal_conductivity": {"method": "Calculated by the harmonic theory of Allen and Feldman, in r²SCAN+rVV10 without spin, by our plane-wave PAW DFT code. That relaxed the cell's atoms again at its volume, to 0.003 eV/Å, and found its force constants by perturbation theory, at 500 eV and Γ. They were interpolated to 4×4×4 wavevectors, with the long-ranged forces of the Born charges. A mode's diffusivity sums its couplings to the others by the heat flux, and we gave that sum's delta function a Gaussian's standard deviation of 1.2 meV, which is four spacings of the lower half of the modes. The modes have Bose–Einstein statistics, and the structure is frozen at every temperature. Anharmonicity, the long free paths of sound waves, any electrons' heat and a film's interfaces are left out.", "known_error": "It usually reads low, and it failed its check on films. For about 55 bulk oxide glasses at room temperature, it gave a median 0.8 of the measured value, and 0.65 to 1.1 for eight in ten. About a quarter of those were measured as diffusivities, which we multiplied by our own heat capacities. For 19 oxide and nitride films the median was 0.8 too, but that range was 0.5 to 1.6, and it predicted the changes between one laboratory's films no better than assuming none. In–Zn and In–Ga–Zn oxides read 0.45 to 0.75, and no oxide of Hf or Zr could be checked. Other temperatures are nearly unchecked, and the cold values can be much lower still, as Si₃N₄'s was at 100 K.", "at_300_k_w_per_m_k": 0.682, "along_x_y_and_z_at_300_k_w_per_m_k": [0.726, 0.694, 0.627], "by_temperature_w_per_m_k": {"100 K": 0.418, "150 K": 0.543, "200 K": 0.612, "250 K": 0.654, "300 K": 0.682, "400 K": 0.719, "500 K": 0.743, "600 K": 0.76}}, "dielectric_response": {"method": "Perturbation theory in r²SCAN+rVV10 by our DFT code, on a shifted 2×2×2 mesh, with the ions' part from the harmonic modes at Γ. One soft mode can dominate that part in a cell.", "known_error": "These weren't themselves checked against measurements. In 356 oxide cells both constants were a median 2% above those of a method in VASP, whose static constant erred by about 25% against measured oxides. That one was 1.6 to 1.8 times too high for five of nine films with much La or Zr, and only 0.4 to 0.6 of the four highest measured constants, those of Nb₂O₅, SrTa₂O₆, LaLuO₃ and a bismuth borate.", "electronic_dielectric_constant": 2.66, "static_dielectric_constant": 7.78, "mean_born_charges_e": {"B": 2.02, "Ca": 2.35, "O": -1.71}}, "run_times": ["r²SCAN+rVV10 relaxation, perturbation theory with a field and Allen–Feldman sums in our DFT code (100 atoms): 386 s on 16 vCPUs (AMD EPYC)."]}